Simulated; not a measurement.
{"formula": "TiSnO3", "space_group": "P2_1/m", "property": "point defect", "of": {"defect": "N on O's site", "site": ["O", "2e", 0.3091, 0.25, 0.3865]}, "method": {"name": "r²SCAN+rVV10 supercell at one k-point, searched from several starting structures in PBEsol, relaxed in VASP, given its energies by single points in our DFT code, corrected for its size, and set against HSE06's band edges", "program": "VASP 6.6.1 for the supercells' structures, with our DFT code for their energies, our DFT code for the band edges and the permittivity, and pydefect 0.10.1 for the correction", "known_error": "Twenty-four acceptors' levels were 0.26 eV from measured ones on average, and mostly too deep; formation energies were 0.5 eV off for Schottky and Frenkel pairs, nearly all in halides, and a like calculation of neutral oxygen vacancies was 0.8 eV off. All those tests but the oxygen vacancies' had VASP's energies for the supercells, and not our DFT code's. The cells weren't relaxed again in our DFT code, which would usually change the energies only slightly."}, "notes": ["Charges from +3 to −1 were calculated, in a supercell of 60 atoms whose images lie 9.6 Å apart. There, at one mean-value k-point, away from Γ, VASP relaxed 17 defect structures with PBEsol, and then, with r²SCAN+rVV10, the best at each charge that the defect held. A relaxation stops, often at its first step in the second functional, once it is predicted to gain under 4 meV more in the first or 8 meV in the second, and that gain is counted. One that runs out of steps may have up to 50 meV left. The size correction (after Kumagai and Oba) uses a static permittivity of 11 to 38 by axis. Of three sites it is on the one that is lowest at a charge of −1, by 0.00 and 0.36 eV in PBEsol. Its other charges were started only there, and on another site its levels may differ.", "The remaining notes are on the crystal's structure and ground state.", "The gap in r²SCAN+rVV10 is typically 20 to 30% too narrow, by our tests."], "caution": "Some of these results are doubtful; see the notes after them.", "structure": {"cell": {"a": 6.151, "b": 3.658, "c": 6.702, "beta": 111.4}, "sites": [["Ti", "2e", 0.0178, 0.25, 0.1936], ["Sn", "2e", 0.4196, 0.25, 0.7225], ["O", "2e", 0.0532, 0.25, 0.902], ["O", "2e", 0.3091, 0.25, 0.3865], ["O", "2e", 0.8059, 0.25, 0.3269]], "relaxed_in": "r²SCAN+rVV10", "starting_structure": "a calculated one from the Alexandria database"}, "values": {"host_band_gap_eV": 3.09, "stable_charges": null, "transition_levels": [{"charges": "+3/+2", "above_valence_band_eV": null, "below_conduction_band_eV": null}, {"charges": "+2/+1", "above_valence_band_eV": null, "below_conduction_band_eV": null}, {"charges": "+1/-1", "above_valence_band_eV": null, "below_conduction_band_eV": null}], "formation_energy_with_fermi_level_at_valence_band_top_eV": {"+3": null, "+2": null, "+1": null, "-1": 2.87}, "formation_energy_with_fermi_level_in_mid_gap_eV": 1.32, "growth_for_these_energies": {"favours_the_defect": "most", "chemical_potentials_from_elements_at_0_K_eV": {"N": -1.03, "O": -2.93}, "in_equilibrium_with": ["the phases into which the crystal would decompose, in its place", "N₂ gas at 1000 K and 1 bar", "elemental Sn", "solid SnO₂ from the Materials Project"]}, "unpaired_electrons": {"+3": null, "+2": null, "+1": null, "-1": 0}}, "ground_state": {"method": "r²SCAN+rVV10", "program": "our DFT code", "energy_above_hull_meV_per_atom": 68, "magnetic_order": "none"}, "notes_on_the_results": {"notes": ["Aligned by the mean electrostatic potential, HSE06's valence-band top lies 0.28 eV below r²SCAN+rVV10's, and its conduction-band bottom 0.60 eV above r²SCAN+rVV10's, whose gap is 2.20 eV with the supercell's settings. These values leave out spin–orbit coupling, which hardly changes the ground state's gap. Unless it is said below, a deep level stays put while those edges move, so its depth changes by that edge's shift.", "The formation energies and levels are from single points in our DFT code with r²SCAN+rVV10, at the same k-point, on the structures that VASP relaxed: the perfect cell's and the defect's at charges of +3, +2, +1, 0 and −1, and also as the trapped hole distorts it. The elements' energies are our DFT code's too, as the chemical potentials are. The structures, the spins, the orbitals that decide which states count and the relaxation that follows a capture are VASP's. So are r²SCAN's own gap and band edges above, and the energy by which the perfect crystal traps a carrier, which therefore compares only roughly with the energies here.", "A charge between +1 and −1 may be stable too.", "At a charge of −1, it has 1 Ti at 1.85 Å and 1 Sn at 2.14 Å, where O had 1 Ti at 1.79 Å and 1 Sn at 2.10 Å. At a charge of +1, it has 1 Ti at 1.92 Å and 2 Sn at 2.11 to 2.27 Å, where O had 1 Ti at 1.79 Å and 1 Sn at 2.10 Å, and lies 0.4 Å off the site. At a charge of +2, with one unpaired electron and 43% of the atoms' spin on one Sn, it has 1 Ti at 1.94 Å and 2 Sn at 2.14 Å, where O had 1 Ti at 1.79 Å and 1 Sn at 2.10 Å, and lies 0.4 Å off the site. At a charge of +3, it has 1 Ti at 1.99 Å and 3 Sn at 2.16 to 2.40 Å, where O had 1 Ti at 1.79 Å and 1 Sn at 2.10 Å, and lies 0.4 Å off the site.", "These energies put the crystal 68 meV per atom above its competing phases of other formulas, so it is taken as level with them, which narrows the chemical potentials' range or fixes them.", "The following capture's numbers are only for information, and aren't settled, since one of its two states is never stable. At a charge of 0 the defect can capture an electron from the conduction-band bottom, which frees 2.37 eV. The atoms then move, by 3.0 amu^½ Å in mass-weighted distance, and give 0.85 eV to phonons, so the emission peaks at 1.52 eV. Of that relaxation, 0.24 eV is the correction for the cell's size, mostly for the ions' polarisation beyond it. The motion and its forces are only those within the cell. By the forces that set off that motion, the phonons' mean energy is 51 meV, and so the Huang–Rhys factor is 17. That makes the band 0.49 eV wide at half its height in the cold, and 0.56 eV at 300 K. The two states' parabolas cross 0.68 eV up, which is the classical barrier to capture without light. Any error in HSE06's gap passes into these energies. This capture is at the level (0/−1), 0.71 eV above the valence-band top and 2.37 eV below the conduction-band bottom. That isn't among the levels above, since the state at a charge of 0 didn't come out stable. In that state the hole traps itself. 38% of its orbital is on one Sn, with 10% on one N, 8% on one O and 7% on one Ti nearby. The Sn's 2 bonds to O, of 2.11 to 2.24 Å, shorten by 0.08 Å, and its bond to N, of 2.37 Å, shortens by 0.10 Å.", "With the Fermi level at the valence-band top, the formation energy is 2.16 eV at a charge of 0. By these runs that charge is never stable.", "N₂ and O₂ are taken as no richer than at 1000 K and 1 bar, and all else is at 0 K. With the Fermi level less than 0.22 eV below the conduction-band bottom its energy is below zero, so it would form until it had pushed the Fermi level back. No growth is in equilibrium with so unstable a crystal. Its own atoms' chemical potentials are on average 0.07 eV higher than those that are used, and one element's may be many times that, which would shift the formation energies, but not the levels.", "By this method, the last hole at a charge of +3 and +2 is bound hardly more deeply, if at all, than one that traps itself in the perfect crystal, which gains perhaps 0.30 eV with its self-interaction avoided. So it may belong or pass to the host, and those charges may not be stable. The charge +2 came out stable by no more than this method's error, so it may not be stable at all. Only the nearest neighbours are listed, so longer bonds may be left out. In such a compound of Ti, HSE06's gap may be too wide as well as too narrow, and the levels' depths err with it. The edges' error also passes into the formation energies of charged states, and of those with a shallow or localised carrier.", "With two or more holes, this defect may have a lower structure than the search found, since the atoms around it can then bond or move in more ways than were tried. So the values that this is likeliest to change aren't given, and the others are for the structures that were found.", "The remaining notes are on the crystal's structure and ground state.", "Another structure of this formula, one from the Materials Project in space group R-3, lies 41 meV per atom below the crystal."]}, "run_times": {"this_property": ["Our DFT code, r²SCAN single point, 2 runs (10 atoms): 5 s (80 k-points) and 7 s (270 k-points) on 4 vCPUs (AMD EPYC).", "Our DFT code, r²SCAN single point with band energies, 2 runs (10 atoms, 80 k-points): 5 s (bands at 19 k-points) and 9 s (bands at 138 k-points) on 4 vCPUs (AMD EPYC).", "Our DFT code, HSE06 single point with band energies (10 atoms, 80 k-points, bands at 5 k-points): 61 s on 16 vCPUs (AMD EPYC).", "Our DFT code, r²SCAN single point with band energies (10 atoms, 128 k-points, bands at 4 k-points): 8 s on 4 vCPUs (AMD EPYC).", "Our DFT code, r²SCAN DFPT Γ-point phonons, permittivity and Born charges with their ground state (10 atoms, 96 k-points, further k-points of its own for the field's response): 33 s on 16 vCPUs (Intel Xeon).", "pydefect, finite-size charge corrections, 26 runs: 2 to 3 s each on 4 vCPUs (AMD EPYC), summing to 59 s.", "Our DFT code, r²SCAN+rVV10 single point, 7 runs (60 atoms, 1 k-point): from 45 s (charged cell) to 95 s (spin-polarised, charged cell) on 4 vCPUs (Intel Xeon), summing to 7.1 min.", "Our DFT code, r²SCAN+rVV10 single point with band energies, 2 runs (10 atoms, 128 k-points): 17 s (bands at 4 k-points) and 18 s (bands at 16 k-points) on 4 vCPUs (Intel Xeon).", "Its runs, timed or not, include those on the perfect crystal, and any on an element, but not those behind its hull of competing phases."]}}